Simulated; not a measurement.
{"formula": "Cs4PbBr6", "space_group": "R-3c", "property": "the phonon spectrum, its stability, and the vibrational entropy and zero-point energy", "method": {"name": "harmonic phonons, starting from the crystal as relaxed in r²SCAN+rVV10", "program": "dft", "settings": {"functional": "PBEsol"}, "run_in": "PBEsol", "as_run": ["The crystal was first relaxed again in that method, from 41.83 to 41.58 Å³ per atom.", "The LO–TO splitting is from Born charges and ε∞ found by perturbation theory with PBEsol."], "by_quantity": ["standard entropy: PBEsol, harmonic, at 298 K, on the crystal relaxed again in that", "heat capacity: PBEsol, harmonic, at constant volume, at 298 K, on the crystal relaxed again in that", "highest phonon at Γ without LO–TO splitting: PBEsol, harmonic, on the crystal relaxed again in that"], "in_general": "Force constants come from frozen waves, after relaxing the crystal again if the functional is another, and the LO–TO splitting from Born charges. Anharmonicity is left out, so a structure that heat keeps stable can have imaginary modes. Soft modes depend strongly on the cell, and therefore on the functional. Nine in ten simple crystals' entropies lie within 6% of measured ones (76 tests; CRC Handbook; Robie and Hemingway, 1995). The DFT code gives the forces and Born charges. Our own scripts find the force constants and frequencies at the calculated wavevectors. phonopy interpolates between them, and the scripts sum over its modes."}, "notes": ["Harmonic phonons with PBEsol, by frozen waves at 4 distinct wavevectors, interpolated by phonopy from a superlattice that is at least 19 Å across. The crystal was first relaxed again in that method, from 41.83 to 41.58 Å³ per atom. The LO–TO splitting is from Born charges and ε∞ found by perturbation theory with PBEsol.", "Dispersion: every mode's frequency in cm⁻¹ along three lines from Γ, in the reciprocal axes of the conventional cell, up to the wave that doubles the primitive cell. A point with * is interpolated. At ζ = 0 the modes have the field of a long wave along that line."], "structure": {"cell": {"a": 13.597, "c": 17.244}, "sites": [["Cs", "6a", 0, 0, 0.25], ["Cs", "18e", 0.3769, 0, 0.25], ["Pb", "6b", 0, 0, 0], ["Br", "36f", 0.0297, 0.1948, 0.398]], "relaxed_in": "r²SCAN+rVV10", "starting_structure": "a measured one from the Crystallography Open Database"}, "values": {"has_no_imaginary_phonon_by_PBEsol": true, "lowest_optical_phonon_at_Γ_(negative_if_imaginary)_by_PBEsol_in_cm⁻¹": 20, "highest_phonon_at_Γ_without_the_LO_shift_by_PBEsol_in_cm⁻¹": 122, "lowest_phonon_among_the_waves_that_double_the_cell_(negative_if_imaginary)_by_PBEsol_in_cm⁻¹": 18, "most_imaginary_phonon_(negative_or_0_if_there_is_none)_by_PBEsol_in_cm⁻¹": 0, "top_of_the_phonon_spectrum_by_PBEsol_in_cm⁻¹": 128, "mean_phonon_frequency_by_PBEsol_in_cm⁻¹": 63, "ratio_of_the_lowest_phonon_gap's_upper_edge_to_its_lower_(1_if_there_is_no_gap)_by_PBEsol": 1, "zero-point_energy_by_PBEsol_in_meV_per_atom": 11.7, "vibrational_entropy_at_298_K_by_PBEsol_in_J/(K·mol_of_atoms)": 57.3, "harmonic_heat_capacity_at_298_K_by_PBEsol_in_J/(K·mol_of_atoms)": 24.7}, "notes_on_the_results": {"notes": ["Structure in PBEsol: {\"group\": \"R-3c\", \"cell\": {\"a\": 13.597, \"c\": 17.141}, \"sites\": [[\"Cs\", \"6a\", 0, 0, 0.25], [\"Cs\", \"18e\", 0.3769, 0, 0.25], [\"Pb\", \"6b\", 0, 0, 0], [\"Br\", \"36f\", 0.0291, 0.1934, 0.3981]]} Neighbours: Cs1 has 6 Br at 3.53 Å [distorted CsBr₆ trigonal prism]. Cs2 has 8 Br at 3.66 to 3.77 Å. Pb has 6 Br at 3.01 Å [PbBr₆ octahedron]. Br has 1 Pb at 3.01 Å and 5 Cs at 3.53 to 3.77 Å.", "Stability: no mode is imaginary at the wavevectors that were calculated, and the interpolation finds none between them, though it can miss a weak instability to a uniform strain.", "At Γ the optical modes are at 20 (×2), 33 (×2), 34, 36, 37 (×2), 38, 39 (×2), 40, 42, 42 (×2), 44, 45 (×2), 46 (×2), 49, 50, 51, 53 (×2), 54, 55 (×2), 58 (×2), 58, 60, 61 (×2), 63 (×2), 66 (×2), 68, 71 (×2), 73 (×2), 78 (×2), 79 (×2), 83, 83, 84, 91, 92 (×2), 98, 101, 102 (×2), 106 (×2), 107 (×2), 120 and 122 cm⁻¹. That is without the field of a longitudinal wave, with which the highest is 128 cm⁻¹. No mode elsewhere is higher.", "On the zone's boundary, where a wave doubles the cell, the lowest mode at each point is 18 cm⁻¹ at q = (1/2, 0, 1/2), 21 cm⁻¹ at q = (0, 1/2, 1) and 26 cm⁻¹ at q = (0, 0, 3/2). The softest has 51% of its kinetic energy on Cs, 36% on Br and 13% on Pb. Cs moves furthest. Here q is in the reciprocal axes of the conventional cell.", "The spectrum has no gap wider than 6 cm⁻¹.", "The mean frequency is 63 cm⁻¹. By element it is 49 for Cs, 67 for Pb and 72 for Br. At 298 K the root-mean-square displacement along one axis, averaged over all directions, is 0.195 Å for Cs, 0.152 Å for Pb and 0.189 Å for Br.", "The zero-point energy is 11.7 meV per atom, and the vibrational free energy, with it, is −99 meV per atom at 298 K, −309 at 600 K and −647 at 1000 K. At 298 K the entropy is 57.3 and the heat capacity at constant volume 24.7 J/(K·mol of atoms), which is 99% of 3R. These leave out anharmonicity and thermal expansion.", "Along (ζ, 0, 0), ζ = 0: 0 (×3), 20 (×2), 33 (×2), 34, 36, 37, 38, 38, 39 (×2), 40, 42, 42 (×2), 44, 45, 46 (×2), 47, 49, 50, 51, 53, 54 (×2), 55 (×2), 58 (×2), 58, 60, 60, 61, 63, 66 (×2), 68, 71, 71, 71, 73 (×2), 78, 79 (×3), 83, 83, 84, 91, 92, 98, 101, 102 (×3), 106, 107 (×2), 120, 122, 127; ζ = 3/4*: 22, 22, 23, 25, 27, 30, 30, 32, 34, 36, 36, 37, 40, 40, 41, 41, 42, 43, 43, 44, 45, 46, 48, 49, 49, 50, 52, 53, 54, 54, 55, 56, 59, 60, 60, 61 (×2), 62, 63, 64, 65, 66, 71, 72, 74, 74, 76, 77, 78, 78, 78, 84, 85, 92, 95, 96, 100, 101, 104, 106, 110, 111, 118, 121, 122, 122; ζ = 3/2: 21, 22, 22, 26, 27, 31, 31, 31, 33, 36, 37, 39, 40, 40, 41, 41, 42, 43 (×2), 43, 44, 46, 49, 50, 50, 51, 51, 51, 53, 54, 55, 55, 57, 60, 60, 60, 61, 63, 64, 64, 65, 67, 70, 72, 74, 75, 76, 78, 78, 79, 79, 84, 85, 93, 95, 96, 99, 102, 102, 107, 107, 108, 120, 121, 122, 122.", "Along (ζ, ζ, 0), ζ = 0: as above; ζ = 1/3*: 17, 20, 21, 26, 26, 28, 30, 34, 35, 36, 37, 38, 39, 40, 41, 41, 42 (×2), 43, 45, 45, 47, 48, 48, 50, 51, 52, 53, 53, 54, 55, 56, 57, 60, 60, 61, 62, 63, 63, 64, 66, 68, 70, 72, 74, 74, 77, 78, 79, 79, 80, 84, 85, 92, 96, 97, 99, 100, 102, 105, 106, 109, 117, 121, 122, 124; ζ = 1/2: 21, 22, 22, 26, 27, 31, 31, 31, 33, 36, 37, 39, 40, 40, 41, 41, 42, 43 (×2), 43, 44, 46, 49, 50, 50, 51, 51, 51, 53, 54, 55, 55, 57, 60, 60, 60, 61, 63, 64, 64, 65, 67, 70, 72, 74, 75, 76, 78, 78, 79, 79, 84, 85, 93, 95, 96, 99, 102, 102, 107, 107, 108, 120, 121, 122, 122.", "Along (0, 0, ζ), ζ = 0: 0 (×3), 20 (×2), 33 (×2), 34, 36, 37 (×2), 38, 39 (×2), 40, 42, 42 (×2), 44, 45 (×2), 46 (×2), 50, 51, 52, 53 (×2), 54, 55 (×2), 58 (×2), 59, 60, 60 (×2), 63 (×2), 66 (×2), 68, 71 (×2), 73 (×2), 78 (×2), 79 (×2), 83, 83, 91, 92 (×2), 95, 101, 102 (×2), 106 (×2), 107 (×2), 120, 122, 128; ζ = 3/4*: 18 (×2), 25 (×2), 30, 30, 31 (×2), 33, 36, 36 (×2), 39 (×2), 40, 42 (×2), 44, 45 (×2), 47 (×2), 48, 49, 50 (×2), 52 (×2), 52, 53, 56, 60 (×2), 60, 60, 61 (×2), 63 (×2), 64, 64 (×2), 72 (×2), 74 (×2), 77 (×2), 78 (×2), 79, 85, 85, 93 (×2), 95, 101 (×2), 104, 106 (×2), 115 (×2), 121, 121, 123; ζ = 3/2: 26 (×4), 31 (×2), 31 (×4), 32 (×2), 41 (×4), 43 (×2), 44 (×4), 50 (×2), 52 (×4), 54 (×2), 58 (×2), 59 (×4), 64 (×4), 65 (×2), 72 (×4), 78 (×4), 79 (×2), 88 (×2), 98 (×4), 113 (×2), 113 (×4), 122 (×2)."]}, "run_times": {"this_calculation": ["PBEsol single point, 16 runs (22 atoms): from 20 s to 29 s (both of those: 16 k-points) on 4 vCPUs (Intel Xeon), summing to 7.2 min.", "PBEsol single point, 42 runs (44 atoms): from 10 s to 37 s (both of those: 8 k-points) on 16 vCPUs, summing to 10 min.", "PBEsol relaxation, 2 runs (22 atoms): 10 s (3×3×3 k-mesh, 4 steps) and 11 s (54 k-points, 2 steps) on 16 vCPUs (Intel Xeon).", "PBEsol single point with band energies (22 atoms, 3×3×3 k-mesh, bands at 24 k-points): 10 s on 16 vCPUs (AMD EPYC).", "PBEsol single point with band energies (22 atoms, 3×3×3 k-mesh, bands at 6 k-points): 22 s on 4 vCPUs (Intel Xeon).", "PBEsol DFPT permittivity and Born charges with their ground state (22 atoms, 3×3×3 k-mesh, 3×3×3 k-mesh for the density and further k-points of its own for the field's response): 16 s on 16 vCPUs (AMD EPYC).", "phonopy, phonon spectrum and thermal properties from given force constants (22 atoms): 3 s on 4 vCPUs (AMD EPYC).", "phonopy, phonon dispersion from given force constants (22 atoms): 2 s on 4 vCPUs (AMD EPYC).", "Together these used 3.5 vCPU-hours."]}}